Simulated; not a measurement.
{"formula": "BaCaCr2O8", "space_group": "P-3m1", "property": "lattice thermal conductivity", "of": {"temperature_K": 300}, "method": {"name": "harmonic phonons by finite displacements in r²SCAN", "program": "Our DFT code for the forces and phonopy 4.13 for the interpolation, with our own scripts for the force constants and sums", "known_error": "In our tests of r²SCAN, 11 of 136 crystals with a measured structure had an imaginary mode, and in 7 crystals whose lowest mode was at 20i to 73i cm⁻¹, VASP's lay within 9 cm⁻¹ of it."}, "notes": ["The remaining notes are on the crystal's structure and ground state.", "In a chromate or an alkali metal's vanadate, the gap in r²SCAN can be too wide, as four were by 15 to 23% in our tests."], "caution": "Some of these results are doubtful; see the notes after them.", "structure": {"cell": {"a": 5.599, "c": 7.658}, "sites": [["Ba", "1a", 0, 0, 0], ["Ca", "1b", 0, 0, 0.5], ["Cr", "2d", "1/3", "2/3", 0.2224], ["O", "2d", "1/3", "2/3", 0.0106], ["O", "6i", 0.1728, 0.8272, 0.291]], "relaxed_in": "r²SCAN", "starting_structure": "a calculated one from the Alexandria database"}, "values": {"conductivity_W_per_m_K": null}, "ground_state": {"method": "r²SCAN", "program": "our DFT code", "energy_above_hull_meV_per_atom": 41, "magnetic_order": "none"}, "notes_on_the_results": {"notes": ["No conductivity was calculated, since the Boltzmann equation needs every phonon to be real.", "There are imaginary modes at 4 of the 4 wavevectors that were calculated. The lowest calculated mode is 33i cm⁻¹ at L. It has 67% of its kinetic energy on Ba and 29% on O, and moves the atoms mostly perpendicular to c. So the crystal would distort at 0 K, unless zero-point motion prevents it. Heat can make such a structure stable, which harmonic phonons can't show."]}, "run_times": {"this_property": ["Our DFT code, r²SCAN single point (12 atoms, 144 k-points): 14 s on 4 vCPUs (AMD EPYC).", "Our DFT code, r²SCAN single point, 41 runs: from 6 s (12 atoms, 144 k-points) to 24 s (24 atoms, 72 k-points) on 16 vCPUs (AMD EPYC), summing to 11 min.", "Our DFT code, r²SCAN DFPT permittivity and Born charges with their ground state (12 atoms, 48 k-points, further k-points of its own for the field's response): 9 s on 16 vCPUs (AMD EPYC).", "phonopy, phonon spectrum and thermal properties from given force constants (12 atoms): 8 s on 4 vCPUs (Intel Xeon).", "phonopy, phonon density of states from given force constants (12 atoms): 3 s on 4 vCPUs (Intel Xeon).", "Together these used 3.0 vCPU-hours."]}}